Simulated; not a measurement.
{"series": "Guests put into the same voids of amorphous Ti₄₂C₁₇N₄₁, in which only the guest changes", "guest": "In", "host": "amorphous Ti₄₂C₁₇N₄₁", "what": "One extra In atom, put in turn into each cell's roomiest void and the roomiest that lies 4.5 Å or more from that, and the lowest way that was found out of the place in which it comes to rest. That can be the site of a host atom, which it has pushed away. These are single hops, often uphill or with neighbours moving too, and not a path across the film.", "method": "Plane-wave PAW DFT in our DFT code, in neutral cells at the host's own lattice, with a Gaussian smearing of 0.1 eV and no vibrational terms. r²SCAN relaxed the atoms to about 0.025 eV/Å, and ran climbing-image elastic bands to 0.06, at the one k-point (¼, ¼, ¼) and without the program's default test that a top has only one unstable direction. Its energies are single points with a search for lower electronic states, on a shifted 2×2×2 mesh, with a smooth cutoff centred on 510 eV, and are extrapolated to no smearing. PBEsol and RPBE have the same structures, scaled to the host's volume in that functional, with no relaxation or search of their own, so a very low barrier can come out negative. They start from r²SCAN's state, or for a foreign guest from V to Ni afresh, with a moment on it.", "search": "The learned potential PET-MAD-S 1.6 let the guest fall, up to six times, to any lower state that it found within 2 Å or behind a barrier under 0.3 eV. It then pulled it in up to 16 directions until it rested in a well 2 Å or more away, and relaxed up to six of those paths. r²SCAN ran up to four of the lowest. From r²SCAN's start, another learned potential then made bands to up to 32 points around the guest, and r²SCAN ran up to three of the lowest. Where r²SCAN met a lower start, both searches proposed again from there, for up to six rounds in all. r²SCAN's lowest band from the last start that moves the guest 1.8 Å or more is given, with any that ends in a well preferred. In 2 of the voids a like guest's result pointed to a much lower path or site, so its path, or its whole structure with this guest in its place, was tried too, with more rounds from any lower start. ", "definitions": "The solution energy is the cell's with the guest, less the host's and that of an atom of the guest's element. Where the host relaxed to a lower state once the guest was taken out, that state is the reference (host_settled_by_eV). The barrier is the path's top over its start, and the top over the element is the sum of those two. Any settling of the glass along the path counts in its top and end. Where the guest's resting place includes the chief moves of a still lower state, which the same cell reached once a guest was taken out in another run, that one is the reference (host_settled_in_another_run_by_eV). An element's reference is its crystal, relaxed in each functional: body-centred tetragonal In. A rate is (kT/h) exp(−barrier/kT), with that prefactor assumed, for a guest that is already at the start. It ignores the hop back, and so is no rate of diffusion. Neighbours lie within 0.45 Å of the sum of the two covalent radii. Charges and volumes are Bader's, and are null where the program warned of unstable basins at or beside the guest, and for Be, whose charges proved erratic. Moments are Hirshfeld's, and in a host that is otherwise no magnet a small one on the cell alone may be an artefact. atoms_near lists those within 3.6 Å of the guest, by their x, y and z from it in Å. band is at the one k-point, and gives each image's distance of the guest from its start in Å, and its energy in eV. Of the other bands, an unfinished one was usually stopped as too high, so its top is no saddle, and one to no well ends under 0.05 eV below its top. band's_warnings are the program's own codes. estimated_change_at_a_relaxed_volume_eV comes from the pressures and the bulk modulus, and isn't included in any value.", "lab_check": "This missed its check. It rests on three loose measurements of Cu's activation energy, with a mark of 25% on average. The last probably includes the energy of solution, and our mean top over the element is 58% under it. We found no value that we could use for amorphous Ta–N, Ta–Si–N, Ti–Si–N, W–N or a carbide. In 32 scored cases in metallic glasses the same barrier was on average 53% off, and too low in all. So these single hops' barriers and rates shouldn't be taken for those of long-range diffusion. No solution energy was checked.", "known_errors": "Sites differ, so in nitrides and carbides a case's mean solution energy has a standard error of about 0.24 eV (34% of its typical size), and its mean barrier one of 0.23 eV (18%). In other hosts those are 0.16 eV (26%) and 0.18 eV (16%). A missed path leaves a barrier too high, and a missed site leaves a solution energy too high and usually its barrier too low. A settling of the glass that no run exposed counts as binding, and leaves a solution energy too low. The later rounds of the search lowered the first round's top by over 0.1 eV in 161 of 791 voids. In 5% of hops the motion across the top is chiefly the host's, so the barrier of the guest's own step may differ. In 15 cases, a search twice as hard from another seed moved 90 solution energies by a mean of 0.24 eV (31% of their mean size): 22 down and 14 up by over 0.1 eV, and at worst by 2.0. It moved 88 barriers by a mean of 0.29 eV (22% of their mean size): 22 down and 24 up by over 0.1 eV, and at worst by 2.5. It moved those 15 cases' mean barriers by a mean of 0.16 eV (12% of their mean size). Going from the one k-point to the mesh moved 1309 barriers of voids and vacancies by a mean of 0.05 eV (5% of their mean size), and a 3×3×3 mesh then moved 16 voids' barriers by a mean of 0.02 eV (1% of their mean size). VASP's r²SCAN, on the same structures, differed from 23 barriers by a mean of 0.005 eV (0.5% of their mean size). The test of a top's order left 13 voids' barriers unchanged, 12 of them in metallic glasses. Three more, in trial cells of nitrides, gave no comparison, as the repeat found a lower start. No larger cell was tried.", "the_host": {"cells": "3 periodic cells with no surface, chosen from four or five for a low energy and no strong Bragg peak, though so small a cell can be partly ordered or demixed. Learned potentials quenched them from the melt (NEP89, under 1 GPa, at about 100 K/ps; PET-MAD-S 1.6 at about 800 K/ps), with springs to keep hot anions from pairing. The learned PET-MAD-S 1.6 annealed each briefly and kept whichever of 380 or more local disturbances, swaps of unlike atoms among them, lowered it, and r²SCAN relaxed it to about zero stress. Such a glass can still settle further, and a deposited film can be more porous, less pure or crystalline.", "atoms_in_a_cell": {"C": 20, "N": 50, "Ti": 50}, "in_r²SCAN_without_spin": {"density_g_cm3": 4.28, "one_cell's_rough_bulk_modulus_GPa": 150, "states_at_the_Fermi_level_per_eV_and_atom": 0.25, "mean_Bader_charges_e": {"C": -0.75, "N": -1.59, "Ti": 1.89}}}, "over_the_voids": {"solution_energy_eV": {"count": 6, "mean": {"r²SCAN": 1.18, "PBEsol": 0.81, "RPBE": 1.51}, "r²SCAN's_range": [0.27, 1.79], "r²SCAN's_standard_error": 0.22, "methods'_agreement_beyond_0.05_eV": {"on_each_member's_sign": {"agree": 5, "disagree": 0, "too_close_to_tell": 1}, "on_each_pair's_order": {"agree": 13, "disagree": 0, "too_close_to_tell": 2}}}, "barrier_eV": {"count": 6, "mean": {"r²SCAN": 1.08, "PBEsol": 1.03, "RPBE": 0.99}, "r²SCAN's_range": [0.43, 2.6], "r²SCAN's_standard_error": 0.31, "methods'_agreement_beyond_0.05_eV": {"on_each_member's_sign": {"agree": 6, "disagree": 0}, "on_each_pair's_order": {"agree": 10, "disagree": 1, "too_close_to_tell": 4}}}, "top_over_the_element_eV": {"count": 6, "mean": {"r²SCAN": 2.26, "PBEsol": 1.84, "RPBE": 2.49}, "r²SCAN's_range": [1.11, 3.67], "r²SCAN's_standard_error": 0.34, "methods'_agreement_beyond_0.05_eV": {"on_each_member's_sign": {"agree": 6, "disagree": 0}, "on_each_pair's_order": {"agree": 12, "disagree": 2, "too_close_to_tell": 1}}}}, "voids": [{"cell": 1, "doubts": ["Some of these results are doubtful; see the notes after them."], "solution_energy_eV": {"r²SCAN": 0.27, "PBEsol": 0.02, "RPBE": 0.76}, "barrier_eV": {"r²SCAN": 0.84, "PBEsol": 0.81, "RPBE": 0.63}, "top_over_the_element_eV": {"r²SCAN": 1.11, "PBEsol": 0.83, "RPBE": 1.39}, "end_over_start_eV": {"r²SCAN": 0.8, "PBEsol": 0.84, "RPBE": 0.62}, "log10_of_the_hop's_rate_per_s": {"100 °C": {"r²SCAN": 1.6, "PBEsol": 1.9, "RPBE": 4.4, "spread": 2.8}, "400 °C": {"r²SCAN": 6.9, "PBEsol": 7.1, "RPBE": 8.5, "spread": 1.6}}, "host_settled_by_eV": {"r²SCAN": 1.99}, "in_r²SCAN": {"start's_distance_from_the_void_Å": 0.8, "at_the_start": {"neighbours": {"C": {"count": 1, "shortest_Å": 2.43, "mean_Å": 2.43}, "N": {"count": 1, "shortest_Å": 2.51, "mean_Å": 2.51}, "Ti": {"count": 4, "shortest_Å": 2.87, "mean_Å": 3.05}}, "charge_e": 0.74, "volume_Å³": 21.3, "moment_μB": 0.0, "atoms_near": "C -0.46 1.48 -1.87; N 2.51 0.04 0.05; N 0.58 2.38 1.02; N 0.81 -1.52 -2.07; N -2.34 -0.78 -1.38; N -2.33 0.61 1.50; Ti -0.84 -0.49 -2.70; Ti -0.94 -0.18 2.72; C -0.57 2.95 0.78; Ti 2.43 -1.81 -0.88; C -1.14 2.65 -1.52; Ti 2.59 1.74 1.06; N -1.08 -3.23 -0.31; C -3.10 1.33 0.81; C 0.21 1.47 -3.15; C -1.36 3.29 -0.32; N -0.76 -2.07 2.81; N 0.53 0.90 3.44"}, "host_atoms_displaced_over_1_Å_at_the_start": {"C": 4, "N": 4, "Ti": 6}, "rise_in_the_cell's_pressure_on_insertion_GPa": 0.2, "estimated_change_at_a_relaxed_volume_eV": {"solution_energy": -0.03, "barrier": -0.15}, "at_the_top": {"neighbours": {"N": {"count": 2, "shortest_Å": 2.22, "mean_Å": 2.31}, "Ti": {"count": 7, "shortest_Å": 2.79, "mean_Å": 3.1}}, "charge_e": 0.62, "volume_Å³": 22.2, "moment_μB": 0.0}, "moving_most_across_the_top": "the guest", "at_the_end": {"neighbours": {"N": {"count": 2, "shortest_Å": 2.19, "mean_Å": 2.23}, "Ti": {"count": 6, "shortest_Å": 2.71, "mean_Å": 2.99}}, "charge_e": 0.69, "volume_Å³": 21.1, "moment_μB": 0.0}, "jump_Å": 2.17, "neighbours_left_behind": 4, "other_atoms_that_moved_over_1_Å": [], "band": [[0.0, 0.0], [0.0, 0.02], [0.3, 0.12], [0.7, 0.35], [1.2, 0.63], [1.7, 0.76], [2.2, 0.71]], "other_bands'_tops_eV": ["0.76", "1.59 (unfinished)", "3.51 (unfinished)"], "moved_with_spin": false, "rise_in_the_cell's_pressure_from_start_to_top_GPa": 0.94}, "notes_on_the_results": {"doubts": ["The end lies under 0.05 eV below the top, on the band or in the single points, so the guest may fall straight back.", "The host settled by 2.0 eV around this guest, so its cell is no longer quite the one that other guests met."]}}, {"cell": 1, "solution_energy_eV": {"r²SCAN": 1.79, "PBEsol": 1.3, "RPBE": 1.97}, "barrier_eV": {"r²SCAN": 0.43, "PBEsol": 0.42, "RPBE": 0.5}, "top_over_the_element_eV": {"r²SCAN": 2.22, "PBEsol": 1.72, "RPBE": 2.47}, "end_over_start_eV": {"r²SCAN": 0.26, "PBEsol": 0.21, "RPBE": 0.34}, "log10_of_the_hop's_rate_per_s": {"100 °C": {"r²SCAN": 7.1, "PBEsol": 7.2, "RPBE": 6.1, "spread": 1.1}, "400 °C": {"r²SCAN": 9.9, "PBEsol": 10.0, "RPBE": 9.4, "spread": 0.6}}, "host_settled_in_another_run_by_eV": {"r²SCAN": 0.27}, "in_r²SCAN": {"start's_distance_from_the_void_Å": 2.5, "at_the_start": {"neighbours": {"C": {"count": 1, "shortest_Å": 2.13, "mean_Å": 2.13}, "N": {"count": 4, "shortest_Å": 2.15, "mean_Å": 2.21}, "Ti": {"count": 6, "shortest_Å": 2.66, "mean_Å": 3.03}}, "charge_e": 1.52, "volume_Å³": 13.0, "moment_μB": 0.0, "atoms_near": "C 1.23 -0.16 -1.73; N -1.33 -1.58 -0.59; N -1.52 1.52 0.29; N -0.15 -1.16 1.91; N 1.98 0.71 0.85; Ti 0.83 0.58 2.46; N 1.48 1.09 -2.07; Ti -2.60 0.11 -1.02; Ti 0.65 -2.26 -1.67; Ti -2.08 -1.95 1.35; Ti 3.18 0.70 -0.75; Ti -0.82 3.13 0.86; N 1.53 -3.02 0.19; N 0.74 3.43 -0.49"}, "host_atoms_displaced_over_1_Å_at_the_start": {"N": 1, "Ti": 1}, "rise_in_the_cell's_pressure_on_insertion_GPa": 2.47, "estimated_change_at_a_relaxed_volume_eV": {"solution_energy": -0.18, "barrier": 0.08}, "at_the_top": {"neighbours": {"C": {"count": 1, "shortest_Å": 2.32, "mean_Å": 2.32}, "N": {"count": 3, "shortest_Å": 2.1, "mean_Å": 2.12}, "Ti": {"count": 6, "shortest_Å": 2.6, "mean_Å": 2.93}}, "charge_e": 1.29, "volume_Å³": 14.2, "moment_μB": 0.0}, "moving_most_across_the_top": "the guest", "at_the_end": {"neighbours": {"C": {"count": 2, "shortest_Å": 2.48, "mean_Å": 2.5}, "N": {"count": 3, "shortest_Å": 2.1, "mean_Å": 2.22}, "Ti": {"count": 7, "shortest_Å": 2.75, "mean_Å": 2.92}}, "charge_e": 1.12, "volume_Å³": 14.8, "moment_μB": 0.0}, "jump_Å": 2.69, "neighbours_left_behind": 6, "other_atoms_that_moved_over_1_Å": [], "band": [[0.0, 0.0], [0.2, 0.06], [0.5, 0.21], [1.0, 0.42], [1.4, 0.49], [1.8], [2.3, 0.44], [2.7, 0.36]], "other_bands'_tops_eV": ["0.54", "0.54", "0.85 (unfinished)", "0.97 (unfinished)", "0.98 (unfinished)", "1.00 (unfinished)"], "moved_with_spin": false, "rise_in_the_cell's_pressure_from_start_to_top_GPa": -0.69}}, {"cell": 2, "solution_energy_eV": {"r²SCAN": 1.0, "PBEsol": 0.66, "RPBE": 1.38}, "barrier_eV": {"r²SCAN": 0.9, "PBEsol": 1.06, "RPBE": 0.81}, "top_over_the_element_eV": {"r²SCAN": 1.9, "PBEsol": 1.72, "RPBE": 2.19}, "end_over_start_eV": {"r²SCAN": 0.35, "PBEsol": 0.52, "RPBE": 0.36}, "log10_of_the_hop's_rate_per_s": {"100 °C": {"r²SCAN": 0.7, "PBEsol": -1.4, "RPBE": 1.9, "spread": 3.3}, "400 °C": {"r²SCAN": 6.4, "PBEsol": 5.2, "RPBE": 7.1, "spread": 1.9}}, "in_r²SCAN": {"start's_distance_from_the_void_Å": 0.1, "at_the_start": {"neighbours": {"N": {"count": 3, "shortest_Å": 2.34, "mean_Å": 2.45}, "Ti": {"count": 9, "shortest_Å": 2.88, "mean_Å": 3.11}}, "charge_e": 0.5, "volume_Å³": 20.5, "moment_μB": 0.0}, "host_atoms_displaced_over_1_Å_at_the_start": {"N": 1}, "rise_in_the_cell's_pressure_on_insertion_GPa": 0.91, "estimated_change_at_a_relaxed_volume_eV": {"solution_energy": -0.02, "barrier": -0.08}, "at_the_top": {"neighbours": {"C": {"count": 1, "shortest_Å": 2.58, "mean_Å": 2.58}, "N": {"count": 1, "shortest_Å": 2.07, "mean_Å": 2.07}, "Ti": {"count": 4, "shortest_Å": 2.66, "mean_Å": 2.85}}, "charge_e": 0.58, "volume_Å³": 21.5, "moment_μB": 0.0}, "moving_most_across_the_top": "the guest", "at_the_end": {"neighbours": {"C": {"count": 1, "shortest_Å": 2.51, "mean_Å": 2.51}, "N": {"count": 3, "shortest_Å": 2.16, "mean_Å": 2.3}, "Ti": {"count": 8, "shortest_Å": 2.65, "mean_Å": 3.05}}, "charge_e": 0.81, "volume_Å³": 17.6, "moment_μB": 0.0, "cell's_moment_μB": 1.2}, "jump_Å": 2.43, "neighbours_left_behind": 7, "other_atoms_that_moved_over_1_Å": [], "band": [[0.0, 0.0], [0.1, 0.13], [0.0, 0.0], [0.5, 0.38], [1.3, 0.89], [2.2, 0.41], [2.3, 0.47], [2.4, 0.38]], "other_bands'_tops_eV": ["0.89", "4.70 (unfinished)", "5.61 (unfinished)"], "moved_with_spin": false, "rise_in_the_cell's_pressure_from_start_to_top_GPa": 1.08}}, {"cell": 2, "solution_energy_eV": {"r²SCAN": 1.3, "PBEsol": 0.83, "RPBE": 1.66}, "barrier_eV": {"r²SCAN": 0.85, "PBEsol": 0.8, "RPBE": 0.91}, "top_over_the_element_eV": {"r²SCAN": 2.15, "PBEsol": 1.63, "RPBE": 2.57}, "end_over_start_eV": {"r²SCAN": 0.66, "PBEsol": 0.65, "RPBE": 0.73}, "log10_of_the_hop's_rate_per_s": {"100 °C": {"r²SCAN": 1.4, "PBEsol": 2.1, "RPBE": 0.6, "spread": 1.5}, "400 °C": {"r²SCAN": 6.8, "PBEsol": 7.2, "RPBE": 6.3, "spread": 0.9}}, "in_r²SCAN": {"start's_distance_from_the_void_Å": 0.5, "at_the_start": {"neighbours": {"N": {"count": 3, "shortest_Å": 2.18, "mean_Å": 2.34}, "Ti": {"count": 8, "shortest_Å": 2.85, "mean_Å": 3.08}}, "charge_e": 0.74, "volume_Å³": 18.0, "moment_μB": 0.0, "cell's_moment_μB": 0.5}, "host_atoms_displaced_over_1_Å_at_the_start": {}, "rise_in_the_cell's_pressure_on_insertion_GPa": 0.48, "estimated_change_at_a_relaxed_volume_eV": {"solution_energy": -0.01, "barrier": 0.0}, "at_the_top": {"neighbours": {"C": {"count": 1, "shortest_Å": 2.62, "mean_Å": 2.62}, "N": {"count": 4, "shortest_Å": 2.11, "mean_Å": 2.23}, "Ti": {"count": 5, "shortest_Å": 2.73, "mean_Å": 3.08}}, "charge_e": 1.33, "volume_Å³": 16.4, "moment_μB": 0.0, "cell's_moment_μB": 0.3, "atoms_near": "N -1.23 -0.02 -1.71; N 1.61 0.76 1.30; N -1.14 -1.04 1.58; N 1.82 0.09 -1.55; C -2.31 0.65 -1.05; Ti 1.80 1.95 -0.60; Ti 0.84 -0.37 2.84; C -1.99 2.04 -0.90; Ti 3.00 -0.71 0.45; Ti -2.30 -2.14 0.23; N 1.93 -1.95 1.83; N -3.29 -0.14 -0.46; Ti -2.04 0.70 2.67; N 0.20 2.32 -2.57; Ti 0.01 -2.78 2.12"}, "moving_most_across_the_top": "the guest", "at_the_end": {"neighbours": {"C": {"count": 2, "shortest_Å": 2.36, "mean_Å": 2.41}, "N": {"count": 3, "shortest_Å": 2.2, "mean_Å": 2.34}, "Ti": {"count": 4, "shortest_Å": 2.79, "mean_Å": 2.97}}, "charge_e": 1.13, "volume_Å³": 16.3, "moment_μB": 0.0, "cell's_moment_μB": 0.3}, "jump_Å": 2.27, "neighbours_left_behind": 7, "other_atoms_that_moved_over_1_Å": [], "band": [[0.0, 0.0], [0.2, 0.14], [0.7, 0.6], [1.1, 0.85], [1.6, 0.78], [2.0, 0.68], [2.3, 0.64]], "other_bands'_tops_eV": ["0.85", "0.85", "1.63 (unfinished)"], "moved_with_spin": false, "rise_in_the_cell's_pressure_from_start_to_top_GPa": -0.04}}, {"cell": 3, "doubts": ["Some of these results are doubtful; see the notes after them."], "barrier_eV": {"r²SCAN": 0.87, "PBEsol": 0.84, "RPBE": 0.78}, "end_over_start_eV": {"r²SCAN": 0.35, "PBEsol": 0.22, "RPBE": 0.35}, "log10_of_the_hop's_rate_per_s": {"100 °C": {"r²SCAN": 1.1, "PBEsol": 1.5, "RPBE": 2.3, "spread": 1.2}, "400 °C": {"r²SCAN": 6.6, "PBEsol": 6.8, "RPBE": 7.3, "spread": 0.7}}, "in_r²SCAN": {"start's_distance_from_the_void_Å": 1.1, "at_the_start": {"neighbours": {"C": {"count": 1, "shortest_Å": 2.39, "mean_Å": 2.39}, "Ti": {"count": 9, "shortest_Å": 2.86, "mean_Å": 3.14}}, "charge_e": -0.07, "volume_Å³": 24.5, "moment_μB": 0.0, "atoms_near": "C 2.16 -0.53 -0.88; N -1.02 2.33 0.89; Ti 2.68 0.33 0.94; Ti -1.76 -0.32 2.26; N 1.78 -0.70 -2.17; Ti 0.19 0.64 -2.88; N -2.95 0.10 0.69; N -1.09 -2.68 -1.14; Ti -0.01 3.02 -0.76; Ti -2.67 -1.56 -0.40; N -1.53 -2.15 1.66; N -1.34 2.04 -1.97; Ti -2.61 1.78 -0.40; N 2.11 -1.12 2.28; Ti 0.64 -2.44 -2.20; Ti 0.38 -2.03 2.67; Ti 0.52 2.72 2.07; Ti 2.44 -2.52 0.72"}, "host_atoms_displaced_over_1_Å_at_the_start": {"N": 2, "Ti": 1}, "rise_in_the_cell's_pressure_on_insertion_GPa": 1.22, "estimated_change_at_a_relaxed_volume_eV": {"solution_energy": -0.04, "barrier": -0.02}, "at_the_top": {"neighbours": {"C": {"count": 1, "shortest_Å": 2.53, "mean_Å": 2.53}, "N": {"count": 1, "shortest_Å": 2.55, "mean_Å": 2.55}, "Ti": {"count": 7, "shortest_Å": 2.85, "mean_Å": 3.05}}, "charge_e": -0.12, "volume_Å³": 25.3, "moment_μB": 0.0, "atoms_near": "C 2.39 -0.43 -0.70; N -1.02 -2.21 -0.76; Ti 1.15 0.85 -2.46; Ti -1.60 0.24 2.41; Ti 2.65 0.54 1.16; Ti -2.71 -1.20 -0.07; Ti 0.60 -2.14 -1.96; N -1.53 -1.70 1.99; N -1.12 2.58 1.30; N 2.27 -0.85 -2.02; N -3.02 0.43 0.97; Ti -0.12 3.31 -0.43; N -1.58 2.54 -1.58; Ti 0.41 -1.66 2.96; N 2.14 -0.84 2.55; Ti -2.73 2.15 -0.08"}, "moving_most_across_the_top": "Ti, 2.8 Å from the guest", "at_the_end": {"neighbours": {"N": {"count": 3, "shortest_Å": 2.2, "mean_Å": 2.3}, "Ti": {"count": 8, "shortest_Å": 2.88, "mean_Å": 3.18}}, "charge_e": 0.64, "volume_Å³": 22.3, "moment_μB": 0.0, "cell's_moment_μB": 0.5}, "jump_Å": 2.36, "neighbours_left_behind": 5, "other_atoms_that_moved_over_1_Å": ["Ti 2.2"], "band": [[0.0, 0.0], [0.2, 0.17], [0.4, 0.45], [0.5, 0.91], [0.5, 0.6], [1.2, 0.88], [1.8, 0.84], [2.4, 0.45], [2.4, 0.39]], "other_bands'_tops_eV": ["0.91", "0.91", "1.54", "1.46 (unfinished)", "1.47 (unfinished)", "2.88 (unfinished)"], "moved_with_spin": false, "rise_in_the_cell's_pressure_from_start_to_top_GPa": 0.32}, "notes_on_the_results": {"doubts": ["The motion across the top is chiefly that of other atoms, so the barrier of the hopping atom's own step may differ."]}}, {"cell": 3, "took_the_site_of_a_host_atom": "Ti", "solution_energy_eV": {"r²SCAN": 1.06, "PBEsol": 0.81, "RPBE": 1.42}, "barrier_eV": {"r²SCAN": 2.6, "PBEsol": 2.24, "RPBE": 2.29}, "top_over_the_element_eV": {"r²SCAN": 3.67, "PBEsol": 3.05, "RPBE": 3.71}, "end_over_start_eV": {"r²SCAN": 1.95, "PBEsol": 1.59, "RPBE": 1.67}, "log10_of_the_hop's_rate_per_s": {"100 °C": {"r²SCAN": -22.3, "PBEsol": -17.4, "RPBE": -18.0, "spread": 4.9}, "400 °C": {"r²SCAN": -6.4, "PBEsol": -3.6, "RPBE": -4.0, "spread": 2.8}}, "in_r²SCAN": {"start's_distance_from_the_void_Å": 2.7, "at_the_start": {"neighbours": {"C": {"count": 1, "shortest_Å": 2.4, "mean_Å": 2.4}, "N": {"count": 2, "shortest_Å": 2.39, "mean_Å": 2.4}, "Ti": {"count": 7, "shortest_Å": 2.97, "mean_Å": 3.26}}, "charge_e": 0.96, "volume_Å³": 19.8, "moment_μB": 0.0, "cell's_moment_μB": 0.8}, "host_atoms_displaced_over_1_Å_at_the_start": {"N": 3, "Ti": 3}, "rise_in_the_cell's_pressure_on_insertion_GPa": 1.08, "estimated_change_at_a_relaxed_volume_eV": {"solution_energy": -0.03, "barrier": -0.14}, "at_the_top": {"neighbours": {"N": {"count": 5, "shortest_Å": 2.04, "mean_Å": 2.23}, "Ti": {"count": 5, "shortest_Å": 2.68, "mean_Å": 3.01}}, "charge_e": 1.55, "volume_Å³": 15.0, "moment_μB": 0.0}, "moving_most_across_the_top": "the guest", "at_the_end": {"neighbours": {"N": {"count": 3, "shortest_Å": 2.13, "mean_Å": 2.19}, "Ti": {"count": 7, "shortest_Å": 2.64, "mean_Å": 3.07}}, "charge_e": 1.13, "volume_Å³": 15.9, "moment_μB": 0.0}, "jump_Å": 3.04, "neighbours_left_behind": 5, "other_atoms_that_moved_over_1_Å": ["N 2.3", "Ti 2.0", "N 1.2"], "band": [[0.0, 0.0], [0.1, 0.09], [0.1, 0.23], [0.4, 0.87], [0.7, 1.54], [1.1, 1.9], [1.9, 2.52], [2.4, 2.61], [2.8, 2.36], [3.0, 2.08], [3.0, 1.97]], "other_bands'_tops_eV": ["3.08", "3.13", "4.31 (unfinished)"], "moved_with_spin": false, "rise_in_the_cell's_pressure_from_start_to_top_GPa": 1.49}}], "run_times": ["a search for paths on the learned potential PET-MAD-S 1.6 (121 atoms): 2,835 s on 16 vCPUs (Intel Xeon).", "r²SCAN relaxations and elastic bands in our DFT code, for a guest in a void, 7 runs (121 atoms): 402 to 2,456 s each on 16 vCPUs (AMD EPYC, AMD EPYC 9755, Intel Xeon).", "searches for saddles and their ends with a learned potential, and not DFT, 10 runs (121 atoms): 20 to 170 s each on one shared H100.", "r²SCAN relaxations and elastic bands in our DFT code, for a guest in a void, 15 runs (121 atoms): 28 to 79 s each on one H100.", "a search for paths on the learned potential PET-MAD-S 1.6, 4 runs (121 atoms): 2,136 to 3,992 s each on 4 vCPUs (AMD EPYC).", "searches for lower electronic states, and single points in r²SCAN, PBEsol and RPBE, in our DFT code, 7 runs (120 to 121 atoms): 34 to 130 s each on one H100.", "r²SCAN relaxation of an element's crystal in our DFT code (1 atoms): 19 s on 8 vCPUs (AMD EPYC).", "PBEsol relaxation of an element's crystal in our DFT code (1 atoms): 16 s on 8 vCPUs (AMD EPYC).", "RPBE relaxation of an element's crystal in our DFT code (1 atoms): 20 s on 8 vCPUs (AMD EPYC).", "searches for lower electronic states, and single points in r²SCAN, PBEsol and RPBE, in our DFT code, 3 runs (120 atoms): 31 to 37 s each on one H200."]}